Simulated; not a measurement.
{"series": "Loss of H from BHₙMe₃₋ₙ as a radical, in the gas", "what_changes": "the number of H ligands, n", "about": "These values are gathered from the members' own records, and the series may have further members that aren't given here. A pair of members is compared in the methods that have both. The methods disagree on it if two put it in opposite orders, each by more than any stated margin, and it's otherwise too close to tell if one is within that margin. Signs are counted likewise. A percentage is null where the mean size is within the margin. Agreement between methods doesn't show that they're right.", "quantities": [{"quantity": "the reaction's enthalpy at 298 K, in kJ/mol", "methods_and_checks": ["Single points, in Gaussian bases, on PBE0-D3(BJ) structures, with shared vibrational and spin–orbit terms. CCSD(T) is in a triple-zeta basis, with MP2's correction to quadruple zeta. A member may never have been made. The check that follows covers only the members that are marked as within it. On 36 measured main-group bond enthalpies (nearly all to H, halogens or alkyls, and none of them to Ga or In), ωB97M-V is off by a mean of 10 kJ/mol (3.1%), and passes the marks that were set beforehand."], "members": [{"member": "BHMe2", "ωB97M-V": 437.7, "PBE0-D3(BJ)": 414.7, "r²SCAN-D4": 411.5, "ωB97M(2)": 435.3, "CCSD(T)": 433.7}, {"member": "BH2Me", "ωB97M-V": 439.8, "PBE0-D3(BJ)": 418.1, "r²SCAN-D4": 415.0, "ωB97M(2)": 437.0, "CCSD(T)": 435.3}, {"member": "BH3", "ωB97M-V": 444.8, "PBE0-D3(BJ)": 423.9, "r²SCAN-D4": 421.3, "ωB97M(2)": 441.0, "CCSD(T)": 438.9}], "agreement": {"margin": 4.0, "all methods": {"on_each_member's_sign": {"agree": 3, "disagree": 0}, "on_each_pair's_order": {"agree": 1, "disagree": 0, "too_close_to_tell": 2}}, "PBE0-D3(BJ) against ωB97M-V": {"on_each_member's_sign": {"agree": 3, "disagree": 0}, "on_each_pair's_order": {"agree": 2, "disagree": 0, "too_close_to_tell": 1}, "mean_difference": -21.9, "mean_absolute_difference_as_percent_of_the_mean_size": 5.0, "mean_absolute_difference_in_changes_between_members_as_percent_of_their_mean_size": 29.6}, "r²SCAN-D4 against ωB97M-V": {"on_each_member's_sign": {"agree": 3, "disagree": 0}, "on_each_pair's_order": {"agree": 2, "disagree": 0, "too_close_to_tell": 1}, "mean_difference": -24.8, "mean_absolute_difference_as_percent_of_the_mean_size": 5.6, "mean_absolute_difference_in_changes_between_members_as_percent_of_their_mean_size": 38.0}, "ωB97M(2) against ωB97M-V": {"on_each_member's_sign": {"agree": 3, "disagree": 0}, "on_each_pair's_order": {"agree": 1, "disagree": 0, "too_close_to_tell": 2}, "mean_difference": -3.0, "mean_absolute_difference_as_percent_of_the_mean_size": 0.7, "mean_absolute_difference_in_changes_between_members_as_percent_of_their_mean_size": 19.7}, "CCSD(T) against ωB97M-V": {"on_each_member's_sign": {"agree": 3, "disagree": 0}, "on_each_pair's_order": {"agree": 1, "disagree": 0, "too_close_to_tell": 2}, "mean_difference": -4.8, "mean_absolute_difference_as_percent_of_the_mean_size": 1.1, "mean_absolute_difference_in_changes_between_members_as_percent_of_their_mean_size": 26.8}}}, {"quantity": "the length of the bond that breaks, in Å", "methods_and_checks": ["Relaxed in PBE0-D3(BJ), in the DFT code. On 33 measured gas-phase bond lengths, PBE0-D3(BJ) is off by a mean of 0.009 Å (0.5%), and passes the marks that were set beforehand."], "members": [{"member": "BHMe2", "PBE0-D3(BJ)": 1.204}, {"member": "BH2Me", "PBE0-D3(BJ)": 1.198}, {"member": "BH3", "PBE0-D3(BJ)": 1.193}]}]}